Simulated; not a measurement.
{"formula": "GdIr3B2", "space_group": "P6/mmm", "property": "Bader charges", "method": {"name": "r²SCAN, with Bader's analysis of the density", "program": "our DFT code", "known_error": "In our tests on over 100 crystals, our DFT code's and VASP's mean charges of an element differed by 0.01 e in the median, and by about 0.3 e at most, in perchlorates, where our DFT code's match a calculation with all the electrons."}, "notes": ["A Bader charge is not an oxidation state: in a salt it's usually smaller, and in an alloy it also counts how the atoms share the space.", "Our own script averages the atoms' charges, and gives any maximum of the density on a bond between two like atoms of a non-metal or metalloid to those atoms.", "Electrons between the atoms, as in an electride, count as an atom's unless the density has a maximum there.", "The values leave out spin–orbit coupling.", "The remaining notes are on the crystal's structure and ground state.", "r²SCAN can choose the wrong magnetic order in a metal."], "caution": "The crystal's structure or ground state is in some doubt; see the notes after the results.", "structure": {"cell": {"a": 5.612, "c": 2.945}, "sites": [["Gd", "1a", 0, 0, 0], ["Ir", "3g", 0.5, 0, 0.5], ["B", "2c", "1/3", "2/3", 0]], "relaxed_in": "r²SCAN", "starting_structure": "a calculated one from the Materials Project"}, "values": {"mean_charges_e": {"Gd": 1.51, "Ir": -0.55, "B": 0.07}, "mean_basin_volumes_Å3": {"Gd": 15.5, "Ir": 17.2, "B": 6.7}}, "ground_state": {"method": "r²SCAN", "program": "our DFT code", "energy_above_hull_meV_per_atom": 10, "magnetic_order": "ferromagnetic", "kind_of_order_is_decided_in_this_method": false}, "notes_on_the_results": {"notes": ["The remaining notes are on the crystal's structure and ground state.", "The magnetic order is undecided, since the lowest states are too close to rank with confidence."]}, "run_times": {"this_property": ["Our DFT code, r²SCAN single point with Bader charges (6 atoms, 1,377 k-points, spin-polarised): 47 s on 4 vCPUs (AMD EPYC)."]}}